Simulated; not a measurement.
{"formula": "MgSnN2", "space_group": "I-42d", "property": "point defect", "of": {"defect": "O on N's site"}, "method": {"name": "HSE06 supercell at one k-point, with the atoms held where r²SCAN left them after a search in PBEsol, and corrected for its size", "program": "VASP 6.6.1, with our DFT code for the band gap and the permittivities, and pydefect 0.10.1 for the correction"}, "notes": ["Charges from +1 to −1 were calculated, in a supercell of 64 atoms whose images lie 9.7 Å apart. There, at one mean-value k-point, away from Γ, VASP relaxed eleven defect structures with PBEsol, and then, with r²SCAN, the best at each charge that the defect held. A relaxation stops, often at its first step in the second functional, once it is predicted to gain under 4 meV more in the first or 8 meV in the second, and that gain is counted. One that runs out of steps may have up to 50 meV left. The size correction (after Kumagai and Oba) uses a static permittivity of 9.3 to 10.2 by axis.", "Only the nearest neighbours are listed, so longer bonds may be left out.", "A shallow level's depth isn't the hybrid's own, since the model takes its mass and permittivity from the study in r²SCAN.", "The remaining notes are on the crystal's structure and ground state.", "The gap in r²SCAN is typically 20 to 30% too narrow, by our tests."], "caution": "Some of these results are doubtful; see the notes after them.", "values": {"host_band_gap_eV": 2.18, "stable_charges": [1, 0], "transition_levels": [{"charges": "+1/0", "above_valence_band_eV": 2.15, "below_conduction_band_eV": 0.03, "kind": "shallow donor"}]}, "structure": {"cell": {"a": 4.83, "c": 9.564}, "sites": [["Mg", "4a", 0, 0, 0], ["Sn", "4b", 0, 0, 0.5], ["N", "8d", 0.254, 0.25, 0.125]], "relaxed_in": "r²SCAN", "starting_structure": "a calculated one from the Open Quantum Materials Database"}, "ground_state": {"method": "r²SCAN", "program": "our DFT code", "energy_above_hull_meV_per_atom": 21, "magnetic_order": "none"}, "notes_on_the_results": {"notes": ["VASP then ran HSE06 on two of the defect's structures and on the perfect cell, with the atoms held. Those are the states that were stable in r²SCAN or might become so, and the hybrid hasn't tested any other charge. The valence-band top is the perfect cell's highest level, moved by r²SCAN's step from its k-point to the true top, and the gap of 2.2 eV is HSE06's by our DFT code. These values leave out spin–orbit coupling, which hardly changes the ground state's gap.", "As the Fermi level rises through the gap, the defect's charge goes from +1 to 0. (+1/0) is shallow: no deeper state of its electron was found, and a hydrogen-like model with a calculated band mass of 0.18 free-electron masses binds it by roughly 0.027 eV. No negative state was found to be stable in the gap.", "Counting from the valence-band top, the study from r²SCAN's energies, in the same gap, has (+1/0) shallow, about 0.027 eV from the conduction-band bottom by a hydrogen-like model.", "At a charge of +1, it has 2 Mg at 2.13 Å and 2 Sn at 2.15 Å, where N had 2 Sn at 2.07 Å and 2 Mg at 2.10 Å.", "In HSE06 some of the charge is in a band at a charge of 0, so that state is left out.", "At a charge of −1 the extra electrons spread widely from each of the search's usual starting structures that settled in PBEsol, whose conduction band lies too low. So four distorted starting structures were relaxed again at a k-point where that band lies 0.89 eV higher. The lowest structure that kept those electrons localised was relaxed in r²SCAN at the usual k-point, and kept them there too.", "These further numbers aren't settled. A state at a charge of 0 isn't counted, since some of the charge is in a band. If it is counted, then by HSE06's own states, at +1 and 0, (+1/0) lies 0.54 eV inside the conduction band. The energy of so spread an electron depends on the cell. At its one k-point, the perfect crystal's lowest empty level lies 1.00 eV above the conduction-band bottom, and the electron gains up to 0.15 eV by exchange with itself.", "The remaining notes are on the crystal's structure and ground state.", "The crystal lies 21 meV per atom above another structure of this formula, one from the Materials Project in space group Pna2_1."], "on_the_method": {"known_error": "Twenty donors' levels were 0.13 eV from measured ones on average, but the eight deeper than 0.1 eV were 0.3 off and the worst 1.2."}}, "run_times": {"this_property": ["Our DFT code, HSE06 single point (8 atoms, 147 k-points): 7.6 min on 16 vCPUs (AMD EPYC).", "Our DFT code, r²SCAN single point with band energies (8 atoms, 6×6×6 k-mesh, bands at 4 k-points): 8 s on 4 vCPUs (AMD EPYC).", "Our DFT code, r²SCAN DFPT Γ-point phonons, permittivity and Born charges with their ground state (8 atoms, 200 k-points, further k-points of its own for the field's response): 28 s on 16 vCPUs (AMD EPYC).", "pydefect, finite-size charge corrections, 12 runs: 2 to 3 s each on 4 vCPUs, summing to 29 s.", "Its runs, timed or not, include those on the perfect crystal, and the semilocal search for the defect's structures."]}}